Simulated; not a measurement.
{"formula": "MnSb2O6", "space_group": "P321", "property": "Bader charges", "method": {"name": "r²SCAN+U (U = 1.7 eV on Mn), with Bader's analysis of the density", "program": "our DFT code", "known_error": "In our tests on over 100 crystals, our DFT code's and VASP's mean charges of an element differed by 0.01 e in the median, and by about 0.3 e at most, in perchlorates, where our DFT code's match a calculation with all the electrons."}, "notes": ["Sites are numbered by element in the order of the structure's list, and are given only where an element's atoms differ by 0.05 e or more.", "A Bader charge is not an oxidation state: in a salt it's usually smaller, and in an alloy it also counts how the atoms share the space.", "Our own script averages the atoms' charges, and gives any maximum of the density on a bond between two like atoms of a non-metal or metalloid to those atoms.", "The values leave out spin–orbit coupling.", "The remaining notes are on the crystal's structure and ground state.", "In our tests on oxides of divalent Mn or Ni, the gap in r²SCAN with a U was mostly too narrow, by up to 1.8 eV.", "r²SCAN+U can choose the wrong magnetic order, or give one to a crystal that really has none."], "caution": "The crystal's structure or ground state is in some doubt; see the notes after the results.", "values": {"mean_charges_e": {"Mn": 1.61, "Sb": 3.07, "O": -1.29}, "charges_of_unlike_sites_e": {"Sb1": 3.12, "Sb2": 3.06, "Sb3": 3.07}, "mean_basin_volumes_Å3": {"Mn": 10.1, "Sb": 9.0, "O": 13.1}}, "structure": {"cell": {"a": 8.84, "c": 4.737}, "sites": [["Mn", "3e", 0.3681, 0, 0], ["Sb", "1a", 0, 0, 0], ["Sb", "2d", "1/3", "2/3", 0.4934], ["Sb", "3f", 0.6954, 0, 0.5], ["O", "6g", 0.104, 0.2128, 0.2366], ["O", "6g", 0.1174, 0.589, 0.2711], ["O", "6g", 0.2206, 0.7752, 0.7184]], "relaxed_in": "r²SCAN+U (U = 1.7 eV on Mn)", "starting_structure": "a measured one from the Crystallography Open Database"}, "ground_state": {"method": "r²SCAN+U", "program": "our DFT code", "energy_above_hull_meV_per_atom": 0, "magnetic_order": "ferrimagnetic", "kind_of_order_is_decided_in_this_method": false}, "notes_on_the_results": {"notes": ["The remaining notes are on the crystal's structure and ground state.", "The magnetic order is undecided, since the lowest states are too close to rank with confidence.", "The gap depends on the order: in r²SCAN+U and on the same k-points, another state, with opposed spins and no net moment, has a gap that is 0.20 eV wider."]}, "run_times": {"this_property": ["Our DFT code, r²SCAN+U single point with Bader charges (27 atoms, 144 k-points, spin-polarised): 1.8 min on 16 vCPUs (AMD EPYC)."]}}